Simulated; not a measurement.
{"material": "amorphous Si₄₄H₂₄C₂₀N₁₂ at 2.240 g/cm³", "family": "covalent amorphous films", "design": {"base": "Si", "second": "C", "second_percent": 20, "third": "H", "third_percent": 24, "fourth": "N", "fourth_percent": 12, "packing": 92}, "nominal_atomic_percent": {"C": 20.0, "H": 24.0, "N": 12.0, "Si": 44.0}, "method": "One cell of this glass, which learned potentials quenched from the melt and DFT then relaxed. One cell's values scatter about the glass's. Springs hindered gas molecules from forming while it was hot, and where there is Si they also hinder any O from bonding to C or H. The density is an input. So fast a quench leaves far more dangling bonds than a real film has, and the composition may really crystallise or unmix. VASP then calculated the cells in r²SCAN+rVV10 at one k-point, without spin. A cell counts as relaxed if no force is over 0.15 eV/Å. A learned potential proposes how the ions follow a strain or a field, and directions in which it slides are pinned. That can leave one cell's modulus a fifth too high. The moduli are Voigt's averages, an upper bound. Neighbours are counted within 0.4 Å of the sum of their covalent radii but not across four-membered rings, and their means are over the atoms other than hydrogen. The mean bond length averages each kind of bond's median, and leaves out bonds to hydrogen. The formation energy is from the elements' crystals and molecules, whose runs had their own cutoff and k-meshes, with no correction. The electrons' responses are plain r²SCAN's. The spectrum is of independent electrons on a finer mesh, with the empty bands raised by HSE06's shift. The index is at 633 nm, from ε∞ in a finite field, with that spectrum's dispersion. A defect's absorption can pull a cell's index below √ε∞.", "check_against_measurements": {"summary": "Against measurements on deposited films, at their measured densities, this method's mean error, and its root-mean-square error in a change, were: Young's modulus 15% high and 31% (9 cases, and 4 with no value); index 31% high and 76% (10 cases, and 7 with no value); dielectric constant κ 4% low and 23% (13 cases, and 1 with no value). Over amorphous materials of all sorts, they were 1% high and 2% for 50 bond lengths, and 1% high and 13% for 53 coordination numbers. The index did no better than predicting no change. No formation energy or thermal conductivity was compared.", "properties": {"Young's modulus": {"bar": "missed, with an error in a change of 31%, against a bar of 22% and 143% for predicting no change", "least_change_taken_as_resolved": "37%"}, "dielectric constant κ": {"bar": "missed, with an error in a change of 23%, against a bar of 15% and 40% for predicting no change", "least_change_taken_as_resolved": "27%"}, "mean bond length": {"bar": "missed, with an error in a change of 2.7% among films, against a bar of 2% and 22% for predicting no change", "least_change_taken_as_resolved": "4%"}, "mean coordination number": {"bar": "missed, with an error in a change of 13% (15% among films), against a bar of 10% and 69% for predicting no change", "least_change_taken_as_resolved": "17%"}}, "failed": {"refractive index": "an error in a change of 76%, against a bar of 3.5% and 18% for predicting no change"}}, "atoms_in_the_cell": {"C": 24, "H": 28, "N": 14, "Si": 52}, "density_g_per_cm3": 2.24, "youngs_modulus_gpa": 134.232, "mean_coordination": 3.789, "mean_bond_length_angstrom": 1.947, "formation_energy_ev_per_atom": -0.106, "pressure_gpa": -3.41, "static_dielectric_constant": 9.299, "refractive_index": 2.519, "bulk_modulus_gpa": 69.28, "shear_modulus_gpa": 57.019, "electronic_dielectric_constant": 5.855, "hse06_gap_between_levels_at_gamma_ev": 1.162, "failures": [], "structure_from_the_learned_potential": {"cubic_cell_side_angstrom": 11.351, "positions_angstrom": {"C": [[6.037, 9.01, 5.716], [4.587, 3.942, 5.886], [0.207, 3.368, 7.67], [6.483, 2.52, 3.933], [0.033, 1.11, 0.585], [4.582, 6.961, 6.614], [9.114, 1.649, 2.652], [2.99, 4.695, 8.459], [1.639, 8.872, 2.61], [3.359, 1.631, 4.344], [5.986, 6.242, 1.518], [1.854, 2.99, 10.366], [1.308, 0.654, 6.486], [10.628, 7.036, 3.124], [3.159, 9.745, 5.332], [8.429, 4.906, 2.75], [10.859, 4.204, 1.055], [7.732, 8.104, 3.204], [7.588, 11.006, 3.697], [7.762, 3.571, 0.571], [4.455, 7.485, 3.448], [8.16, 9.34, 0.577], [1.965, 5.687, 2.957], [0.009, 5.591, 9.506]], "H": [[6.892, 3.309, 9.279], [10.373, 6.544, 5.966], [11.307, 0.823, 9.016], [8.623, 10.177, 0.029], [4.657, 3.305, 10.237], [8.7, 6.368, 4.915], [4.929, 6.536, 10.319], [0.052, 7.709, 7.676], [3.845, 8.498, 9.838], [7.116, 2.473, 6.825], [9.941, 1.218, 7.232], [7.051, 7.52, 7.842], [5.125, 0.667, 8.047], [4.768, 2.627, 8.287], [10.665, 10.045, 7.369], [6.725, 5.315, 7.025], [8.286, 1.551, 10.082], [2.484, 7.113, 0.317], [4.206, 10.7, 3.033], [2.738, 0.567, 1.979], [2.169, 7.239, 7.815], [6.067, 1.207, 10.999], [10.922, 3.142, 5.106], [6.902, 3.091, 1.057], [1.679, 9.499, 7.699], [11.044, 4.481, 3.635], [6.798, 0.238, 6.251], [8.916, 7.927, 8.865]], "N": [[6.335, 5.531, 4.48], [4.37, 4.215, 3.011], [3.47, 4.969, 0.429], [10.201, 10.143, 2.449], [9.64, 8.031, 9.569], [8.874, 6.233, 0.181], [0.269, 8.761, 5.279], [9.415, 3.914, 9.77], [10.886, 8.28, 0.527], [2.032, 2.98, 1.886], [10.217, 11.228, 5.135], [8.884, 8.818, 5.952], [0.534, 1.107, 3.324], [3.232, 7.547, 0.87]], "Si": [[5.03, 9.337, 9.501], [2.753, 7.351, 2.649], [5.782, 8.19, 7.451], [7.763, 2.488, 5.495], [11.293, 7.104, 4.95], [2.46, 10.527, 6.97], [4.094, 11.195, 4.442], [7.18, 1.23, 2.727], [8.026, 3.009, 10.184], [3.831, 3.316, 7.375], [1.731, 5.652, 5.044], [7.644, 5.369, 1.096], [5.585, 5.41, 6.071], [1.532, 9.591, 4.395], [10.616, 0.563, 2.14], [10.084, 4.557, 8.249], [10.142, 5.06, 10.858], [11.227, 7.415, 9.103], [4.708, 3.044, 4.314], [3.977, 11.285, 8.626], [2.996, 6.164, 7.193], [8.466, 9.714, 2.488], [2.416, 2.081, 5.982], [2.975, 4.405, 2.044], [0.526, 0.078, 10.575], [6.291, 10.797, 5.105], [9.278, 7.92, 11.254], [4.409, 8.252, 5.204], [10.282, 9.681, 5.985], [2.092, 1.692, 2.976], [0.513, 0.211, 4.808], [7.417, 4.214, 4.095], [8.948, 0.788, 4.443], [5.823, 0.418, 0.888], [0.79, 2.818, 0.59], [0.736, 3.678, 5.867], [6.29, 9.523, 0.369], [6.03, 7.98, 2.283], [2.462, 9.318, 0.9], [5.226, 5.721, 3.189], [1.232, 4.187, 8.97], [11.138, 8.626, 2.206], [3.386, 4.053, 10.289], [11.34, 1.51, 7.59], [0.105, 5.397, 2.555], [9.239, 3.426, 1.853], [0.65, 9.024, 10.716], [4.539, 6.321, 0.368], [2.527, 1.151, 10.133], [3.503, 0.113, 0.668], [7.628, 8.518, 5.012], [8.877, 6.574, 3.449]]}}, "structure_relaxed_by_dft": {"cubic_cell_side_angstrom": 11.351, "positions_angstrom": {"C": [[6.079, 8.929, 5.693], [4.588, 3.945, 5.889], [0.186, 3.37, 7.652], [6.48, 2.531, 3.911], [0.035, 1.114, 0.595], [4.573, 6.948, 6.623], [9.116, 1.652, 2.646], [2.965, 4.687, 8.448], [1.637, 8.875, 2.617], [3.379, 1.606, 4.354], [5.976, 6.245, 1.499], [1.844, 2.984, 10.362], [1.302, 0.645, 6.485], [10.614, 7.054, 3.144], [3.177, 9.737, 5.336], [8.428, 4.93, 2.777], [10.878, 4.218, 1.075], [7.713, 8.133, 3.153], [7.588, 11.014, 3.668], [7.778, 3.564, 0.599], [4.444, 7.489, 3.424], [8.165, 9.359, 0.544], [1.956, 5.686, 2.971], [0.034, 5.586, 9.531]], "H": [[6.929, 3.169, 9.304], [10.296, 6.59, 5.936], [11.286, 0.834, 9.007], [8.629, 10.184, 11.322], [4.66, 3.327, 10.236], [8.558, 6.566, 4.93], [4.92, 6.542, 10.293], [0.1, 7.733, 7.7], [3.787, 8.507, 9.803], [7.116, 2.374, 6.824], [9.937, 1.214, 7.216], [7.035, 7.492, 7.914], [5.169, 0.702, 8.071], [4.742, 2.629, 8.319], [10.653, 10.052, 7.388], [6.738, 5.328, 7.032], [8.378, 1.491, 10.208], [2.468, 7.124, 0.284], [4.261, 10.687, 3.037], [2.74, 0.5, 2.018], [2.159, 7.239, 7.835], [6.036, 1.221, 10.942], [10.915, 3.15, 5.059], [6.917, 3.087, 1.092], [1.704, 9.487, 7.726], [11.029, 4.511, 3.662], [6.862, 0.134, 6.28], [8.956, 8.055, 8.838]], "N": [[6.336, 5.553, 4.477], [4.378, 4.223, 2.998], [3.443, 4.983, 0.429], [10.203, 10.147, 2.437], [9.656, 8.014, 9.573], [8.881, 6.226, 0.193], [0.269, 8.79, 5.279], [9.444, 3.893, 9.788], [10.892, 8.254, 0.536], [2.065, 2.96, 1.877], [10.217, 11.242, 5.127], [8.877, 8.849, 5.93], [0.554, 1.108, 3.321], [3.216, 7.558, 0.847]], "Si": [[4.987, 9.342, 9.479], [2.736, 7.345, 2.642], [5.79, 8.168, 7.449], [7.731, 2.477, 5.478], [11.272, 7.128, 4.964], [2.459, 10.521, 6.973], [4.143, 11.174, 4.456], [7.183, 1.244, 2.713], [8.081, 2.957, 10.225], [3.824, 3.301, 7.376], [1.716, 5.667, 5.077], [7.635, 5.368, 1.099], [5.595, 5.409, 6.077], [1.547, 9.593, 4.392], [10.615, 0.56, 2.142], [10.002, 4.577, 8.202], [10.162, 5.044, 10.863], [11.235, 7.387, 9.111], [4.713, 3.051, 4.314], [3.989, 11.33, 8.606], [2.977, 6.164, 7.208], [8.458, 9.743, 2.465], [2.414, 2.082, 5.986], [2.972, 4.406, 2.045], [0.525, 0.072, 10.589], [6.355, 10.723, 5.111], [9.277, 7.908, 11.251], [4.415, 8.227, 5.202], [10.27, 9.697, 5.998], [2.11, 1.698, 2.989], [0.517, 0.211, 4.814], [7.403, 4.214, 4.1], [8.941, 0.785, 4.432], [5.839, 0.448, 0.856], [0.792, 2.83, 0.598], [0.717, 3.671, 5.855], [6.284, 9.54, 0.338], [6.014, 7.993, 2.251], [2.447, 9.326, 0.916], [5.228, 5.733, 3.181], [1.202, 4.17, 8.957], [11.133, 8.624, 2.211], [3.373, 4.065, 10.278], [11.335, 1.52, 7.593], [0.094, 5.408, 2.567], [9.257, 3.445, 1.867], [0.629, 9.028, 10.726], [4.527, 6.325, 0.349], [2.513, 1.155, 10.127], [3.513, 0.144, 0.687], [7.671, 8.335, 5.009], [8.85, 6.622, 3.413]]}}, "run_times": ["melt and quenches on learned NEPs in LAMMPS, and an anneal on PET-MAD-S 1.6, 6 runs (116 to 122 atoms): 5,813 to 6,096 s each on 4 vCPUs (AMD EPYC).", "r²SCAN+rVV10 relaxation in VASP, 6 runs (116 to 122 atoms): 488 to 865 s each on 16 vCPUs (AMD EPYC, Intel Xeon).", "r²SCAN response to a field in VASP, 3 runs (116 to 121 atoms): 1,033 to 2,322 s each on 16 vCPUs (AMD EPYC).", "r²SCAN+rVV10 force constants in VASP, 3 runs (116 to 121 atoms): 619 to 1,128 s each on 16 vCPUs (AMD EPYC).", "r²SCAN+rVV10 elastic constants in VASP, 6 runs (116 to 122 atoms): 721 to 2,945 s each on 16 vCPUs (AMD EPYC, Intel Xeon).", "HSE06 levels in VASP, 4 runs (116 to 121 atoms): 112 to 185 s each on 16 vCPUs (AMD EPYC).", "r²SCAN optical spectrum in VASP, 4 runs (116 to 121 atoms): 398 to 1,205 s each on 16 vCPUs (AMD EPYC).", "r²SCAN response to a field in VASP, with no result: 95 s on 16 vCPUs (AMD EPYC)."]}